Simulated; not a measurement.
{"formula": "UTe2Br", "space_group": "C2/m", "property": "orbital make-up of the electronic states", "method": {"name": "r²SCAN+rVV10, with Löwdin's projections of the states", "program": "our DFT code", "known_error": "In our tests on 61 crystals, our DFT code and VASP agreed within 0.05 eV on a centre and 1 point on a share nine times in ten, but another choice of orbitals often changes a share by 10 to 60% of itself, and typically moves a centre by 0.1 eV, or by 0.3 for an early metal's d and 0.7 for a metal's p."}, "notes": ["Our DFT code projects the states on free atoms' orbitals, made orthogonal by Löwdin's method, and our own script averages over energy, so counts and shares are approximate.", "A shell's centre is the mean energy of the middle 80% of its filled states, over all its element's atoms, and its marks are the means around their 10% and 90% points. Its count includes its share of the bonds, so a formally empty shell has one too.", "Energies are from the Fermi level, and states are counted down to −12 eV, or −17 for U 6d, Te 5s, Te 5p and Br 4p. A shell may have gaps between its marks, so its centre is a mean and needn't be a level. Weight in a distant band can pull a mark far out, and the centre too.", "In reality the 5f states of U are much changed by spin–orbit coupling and by correlation, which are left out, so their figures are only a rough guide.", "Densities of states are of both spins, and are converged to about 5%, except beside narrow peaks and in dips. Those at the Fermi level are averaged over about 0.1 eV, so beside a steep edge they take in its tail.", "The rest of the states lies in shells that aren't named, such as most elements' outer s, or in no orbital, as between the atoms. Most metals' empty p shells aren't projected on, so their neighbours' counts and shares take in part of that weight.", "The d shell of U is wide enough to take in part of the neighbours' states, so its weight in the filled states and at the Fermi level can be too high.", "These states are calculated without spin–orbit coupling, which would split Br 4p and Te 5p.", "The remaining notes are on the crystal's structure and ground state.", "A partly filled 5f shell has several states in r²SCAN, and a calculation can end in one that is up to 0.1 eV per atom above the lowest, with another gap and another ranking of the magnetic orders. In our tests, r²SCAN's volumes for metals with moments on uranium ran from 4% too small to 7% too large. An order of the 5f electrons can distort a crystal far more here than it really does: in our tests it strained a cubic one by 3.5%.", "DFT can miss strong correlation in the 5f bands of uranium, so the real states at the Fermi level may be quite different.", "r²SCAN+rVV10 can give a metal moments that are too large, or that the real one lacks, and can choose the wrong order."], "caution": "The crystal's structure or ground state is in some doubt; see the notes after the results.", "structure": {"cell": {"a": 13.762, "b": 3.966, "c": 9.58, "beta": 93.76}, "sites": [["U", "4i", 0.2292, 0, 0.2729], ["Te", "4i", 0.1375, 0, 0.5658], ["Te", "4i", 0.1685, 0, 0.922], ["Br", "4i", 0.4228, 0, 0.7654]], "relaxed_in": "r²SCAN+rVV10", "starting_structure": "a calculated one from the Alexandria database"}, "values": {"filled_shells": {"U 6d": {"electrons_per_atom": 2.6, "centre_eV": null, "lower_mark_eV": null, "upper_mark_eV": -0.9}, "U 5f": {"electrons_per_atom": 2.9, "centre_eV": -0.95, "lower_mark_eV": -2.6, "upper_mark_eV": -0.3}, "Te 5s": {"electrons_per_atom": 1.7, "centre_eV": -10.67, "lower_mark_eV": -11.8, "upper_mark_eV": -8.1}, "Te 5p": {"electrons_per_atom": 4.1, "centre_eV": -2.24, "lower_mark_eV": -4.3, "upper_mark_eV": -0.7}, "Br 4p": {"electrons_per_atom": 5.2, "centre_eV": -3.8, "lower_mark_eV": -4.7, "upper_mark_eV": -2.2}}, "states_at_the_fermi_level_per_eV_per_atom": 0.34, "mean_states_per_eV_per_atom_in_ranges_from_the_fermi_level": {"−1.5 to 0 eV": 0.95, "−0.3 to 0 eV": 0.53, "0 to 0.3 eV": 0.4, "0 to 1.5 eV": 1.08}, "shares_at_the_fermi_level_percent": {"U 5f": 43, "Te 5p": 41, "U 6d": 11, "Br 4p": 2, "Te 5s": 1, "the rest": 2}, "states_at_the_fermi_level_per_eV_per_atom_of_its_element": {"U 6d": 0.15, "U 5f": 0.6, "Te 5s": 0.004, "Te 5p": 0.28, "Br 4p": 0.026}}, "ground_state": {"method": "r²SCAN+rVV10", "program": "our DFT code", "energy_above_hull_meV_per_atom": 145, "magnetic_order": "antiferromagnetic"}, "notes_on_the_results": {"notes": ["Part of U 6d lies far down, among the s bands, which pull its lower mark down to −11.3 eV, and can pull its centre too, which comes out at −3.85 eV, so neither is given as a value.", "Within 1.5 eV of the Fermi level the density of states, per eV and atom and averaged over about 0.1 eV, is highest (3.66) at the upper end of that range. Within 1.5 eV of the Fermi level it is lowest (0.33) at +0.10 eV.", "The remaining notes are on the crystal's structure and ground state.", "The crystal's relaxation began in space group Cmcm with 8 atoms in the primitive cell, and didn't keep that symmetry.", "The ground state's moments on uranium are the spins alone, without the orbital moments that spin–orbit coupling brings. The real moments on uranium, and their order, may be quite different, and in many such metals they vanish."]}, "run_times": {"this_property": ["Our DFT code, r²SCAN+rVV10 single point with density of states (16 atoms, 9×9×9 k-mesh, 17×17×17 k-mesh for the density of states, spin-polarised): 35 min on 16 vCPUs (Intel Xeon)."]}}